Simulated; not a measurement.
{"formula": "ScZrFe2Si2C", "space_group": "Cm", "property": "relaxed structure and formation energy", "method": {"name": "r²SCAN", "program": "dft", "known_error": "On magnetic metals in our tests, it missed measured formation enthalpies by 0.08 eV per atom and volumes by 2% on average. Its competing phases and elements may have used any of our builds. Put on one zero, their energies agreed within 0.13 meV per atom in nine of ten, but about one magnetic run in fifty ended in another state."}, "notes": ["A learned potential took the relaxation's first steps, and DFT finished it. No distortion of lower symmetry was looked for, except any that an order of spins or orbitals brings, so the crystal may be unstable against one.", "The hull is built from a list of measured and predicted phases of these elements, in the same method. Most of those were relaxed by a learned potential and then loosely by DFT, which in a few left the potential's cell as it was.", "In our tests the cohesive energies of 22 transition metals missed by 0.4 eV per atom on average, and a compound carries its elements' errors in proportion.", "The states at the Fermi level are averaged over about 0.1 eV.", "A label such as Fe1 counts that element's sites, in the structure's order.", "Our list of phases has no other structure of this formula, so none was compared.", "r²SCAN puts the magnetic metals Cr, Fe and Co too low in energy beside many of their compounds, so one that has been made can seem unstable, most of all where that element is among its competing phases. In our tests, the formation energies of CoSb, Co₂P, Zr₂Co, HfCo₂, FeGe, FeSi and Cr₃Si lay about 0.1 to 0.2 eV per atom above measured ones, but those of Pt's alloys with Cr or Fe (CrPt₃, FePt, FePt₃ and Fe₃Pt) lay about as far below."], "caution": "Some of these results are doubtful; see the notes after them.", "structure": {"cell": {"a": 10.129, "b": 3.729, "c": 6.425, "beta": 128.12}, "sites": [["Sc", "2a", 0, 0, 0], ["Zr", "2a", 0.1222, 0, 0.5823], ["Fe", "2a", 0.3555, 0, 0.1907], ["Fe", "2a", 0.7652, 0, 0.3881], ["Si", "2a", 0.4089, 0, 0.5967], ["Si", "2a", 0.7126, 0, 0.9837], ["C", "2a", 0.5609, 0, 0.2915]], "relaxed_in": "r²SCAN", "before_relaxation": {"source": "a calculated one from the Open Quantum Materials Database", "space_group": "Cm", "cell": {"a": 10.148, "b": 3.753, "c": 6.425, "beta": 128.03}, "sites": [["Sc", "2a", 0, 0, 0], ["Zr", "2a", 0.1229, 0, 0.5829], ["Fe", "2a", 0.3547, 0, 0.1901], ["Fe", "2a", 0.7658, 0, 0.3879], ["Si", "2a", 0.408, 0, 0.5965], ["Si", "2a", 0.7142, 0, 0.9841], ["C", "2a", 0.5607, 0, 0.291]]}}, "values": {"formation_energy_eV_per_atom": -0.605, "energy_above_hull_meV_per_atom": 87, "cohesive_energy_eV_per_atom": 5.75, "band_gap_eV": 0.0, "states_at_fermi_level_per_eV_per_atom": 0.41, "unenhanced_sommerfeld_coefficient_mJ_per_K2_per_mol_of_atoms": 0.97, "density_g_per_cm3": 5.5, "volume_Å3_per_atom": 13.64, "magnetic_order": "antiferromagnetic", "kind_of_order_is_decided_in_this_method": true, "net_moment_μB_per_formula_unit": 0.0, "dimensions_of_bonding": 3, "is_polar": true, "nearest_neighbours_Å": {"Fe–C": 1.76, "Fe–Si": 2.23, "Zr–C": 2.43, "Sc–C": 2.44}, "neighbours": {"Sc": "2 C at 2.44 Å (100° apart), 5 Si (2 at 2.84, 1 at 2.85 and 2 at 2.90 Å), 6 Fe at 2.94 to 3.09 Å and 4 Zr (1 at 3.13, 2 at 3.56 and 1 at 3.58 Å) [1 more Si at 3.50 Å]", "Zr": "2 C at 2.43 Å (100° apart), 5 Si (2 at 2.84, 1 at 2.85 and 2 at 2.90 Å), 6 Fe at 2.95 to 3.08 Å and 4 Sc (1 at 3.13, 2 at 3.56 and 1 at 3.58 Å) [1 more Si at 3.51 Å]", "Fe1 and Fe2": "1 C at 1.76 Å, 3 Si at 2.23 to 2.31 Å, 2 Fe at 2.71 Å, 3 Zr at 2.95 to 3.08 Å and 3 Sc at 2.94 to 3.09 Å", "Si1": "3 Fe (2 at 2.23 and 1 at 2.31 Å), 1 Si at 2.49 Å, 2 Sc at 2.84 Å and 3 Zr (1 at 2.85 and 2 at 2.90 Å)", "Si2": "3 Fe (2 at 2.23 and 1 at 2.31 Å), 1 Si at 2.49 Å, 2 Zr at 2.84 Å and 3 Sc (1 at 2.85 and 2 at 2.90 Å)", "C": "2 Fe at 1.76 Å (179° apart), 2 Zr at 2.43 Å and 2 Sc at 2.44 Å [CFe₂Zr₂Sc₂ octahedron, angles 80 to 100°]"}, "shortest_distances_of_other_pairs_Å": {"Sc–Sc": 3.73, "Zr–Zr": 3.73}, "lowest_mixture_of_other_formulas": [{"formula": "ScFe2Si2", "space_group": "Pbcm", "share_of_atoms": 0.714, "formation_energy_eV_per_atom": -0.567, "structure_is_from": "the Materials Project"}, {"formula": "ZrC", "space_group": "Fm-3m", "share_of_atoms": 0.286, "formation_energy_eV_per_atom": -1.003, "structure_is_from": "the Materials Project"}], "energy_above_that_mixture_meV_per_atom": 87}, "notes_on_the_results": {"notes": ["The formation energy is relative to hcp Sc (ferromagnetic in r²SCAN, unlike the real metal; the moments lower that metal by about 40 meV per Sc atom), ω-Zr (lower in r²SCAN than its usual form), ferromagnetic bcc Fe, diamond Si and graphite.", "DFT often gives a metal weak moments that the real one lacks, so this one's may not be real."]}, "run_times": {"relaxation_and_ground_state": ["The learned potential PET-OMat, first guess at the structure, which DFT may not use (7 atoms): 8 s on 4 vCPUs (AMD EPYC).", "r²SCAN single point, 9 runs (7 atoms): from 13 s (450 k-points, light settings) to 37 s (450 k-points, spin-polarised, light settings) on 4 vCPUs (AMD EPYC), summing to 3.4 min.", "r²SCAN single point, 16 runs: from 12 s (7 atoms, 1,080 k-points) to 93 s (14 atoms, 270 k-points, spin-polarised, light settings) on 16 vCPUs (AMD EPYC), summing to 9.2 min.", "r²SCAN relaxation, 10 runs (spin-polarised): from 25 s (7 atoms, 400 k-points, 6 steps) to 2.0 min (14 atoms, 168 k-points, 10 steps) on 16 vCPUs (AMD EPYC), summing to 7.9 min.", "r²SCAN single point (7 atoms, 400 k-points, spin-polarised, light settings): 71 s on 4 vCPUs (AMD EPYC).", "r²SCAN single point with band energies (14 atoms, 576 k-points, bands at 644 k-points, spin-polarised): 2.8 min on 16 vCPUs (AMD EPYC).", "Together these used 5.6 vCPU-hours."]}}